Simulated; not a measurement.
{"material": "amorphous Ta₅₁Al₂₆Ge₂₃ oxide", "family": "optical oxide films and glasses", "design": {"base": "Ta", "second": "Al", "second_percent": 26, "third": "Ge", "third_percent": 23, "fourth": null, "fourth_percent": 0}, "nominal_atomic_percent": {"Al": 8.32, "Ge": 7.36, "O": 68.0, "Ta": 16.32}, "method": "The learned potential PET-MAD-S 1.6 cooled 6 melts of about 100 atoms (starting temperature 4100 to 4300 K) at 91 to 95 K/ps, with its pressure corrected to DFT's, to 45% of their starting temperature, and then to 300 K in a few ps. r²SCAN+rVV10 then relaxed each glass's atoms and volume at 0 K. Springs kept the hot anions from pairing. So fast a quench leaves more disorder than a real glass has, and the composition may really crystallise or unmix. VASP then calculated the cells in r²SCAN+rVV10 at one k-point, without spin. A cell counts as relaxed if no force is over 0.15 eV/Å. A learned potential proposes how the ions follow a strain or a field, and directions in which it slides are pinned. That can leave one cell's modulus a fifth too high. The moduli are Voigt's averages, an upper bound. Neighbours are counted within 1.32 times the cation's usual distance to its three nearest anions, and their means are over the cations. The mean bond length averages each kind of bond's median. The formation energy is from the elements' crystals and molecules, whose runs had their own cutoff and k-meshes, with no correction. The electrons' responses are plain r²SCAN's. The spectrum is of independent electrons on a finer mesh, with the empty bands raised by HSE06's shift. Tauc's line is fitted where α is 30,000 to 200,000 per cm, and no gap is given where it ends well below the cells' lowest transitions. The index is at 633 nm, from ε∞ in a finite field, with that spectrum's dispersion.", "check_against_measurements": {"summary": "Against measurements on dense films and bulk glasses of oxides and oxynitrides, this method's mean error, and its root-mean-square error in a change, were: density 1% low and 5% (45 cases); Young's modulus 18% low and 21% (29 cases); index 1% high and 3% (34 cases); dielectric constant κ 3% low and 37% (76 cases); Tauc gap 13% low and 23% (31 cases, and 1 with no value). Over amorphous materials of all sorts, they were 1% high and 2% for 50 bond lengths, and 1% high and 13% for 53 coordination numbers. No formation energy or thermal conductivity was compared.", "properties": {"density": {"bar": "met", "least_change_taken_as_resolved": "12%"}, "Young's modulus": {"bar": "missed, with an error in a change of 21% (23% among films), against a bar of 11% and 64% for predicting no change", "least_change_taken_as_resolved": "26%"}, "refractive index": {"bar": "missed, with an error in a change of 4.1% among films, against a bar of 3.5% and 19% for predicting no change", "least_change_taken_as_resolved": "7%"}, "dielectric constant κ": {"bar": "missed, with an error in a change of 37% (45% among films), against a bar of 15% and 90% for predicting no change", "least_change_taken_as_resolved": "57%"}, "Tauc gap": {"bar": "missed, with an error in a change of 23%, against a bar of 9% and 39% for predicting no change", "least_change_taken_as_resolved": "26%"}, "mean bond length": {"bar": "missed, with an error in a change of 2.7% among films, against a bar of 2% and 22% for predicting no change", "least_change_taken_as_resolved": "4%"}, "mean coordination number": {"bar": "missed, with an error in a change of 13% (15% among films), against a bar of 10% and 69% for predicting no change", "least_change_taken_as_resolved": "17%"}}}, "density_g_per_cm3": {"mean": 5.871, "standard_error": 0.087, "cells": 6}, "youngs_modulus_gpa": {"mean": 86.543, "standard_error": 3.787, "cells": 6}, "refractive_index": {"mean": 1.912, "standard_error": 0.015, "cells": 4}, "static_dielectric_constant": {"mean": 11.919, "standard_error": 0.72, "cells": 4}, "tauc_gap_ev": {"mean": 4.887, "standard_error": 0.151, "cells": 4}, "mean_coordination": {"mean": 4.938, "standard_error": 0.069, "cells": 6}, "mean_bond_length_angstrom": {"mean": 1.873, "standard_error": 0.007, "cells": 6}, "formation_energy_ev_per_atom": {"mean": -2.764, "standard_error": 0.008, "cells": 6}, "reuss_lower_bound_on_youngs_modulus_gpa": 70.419, "neighbours": {"Al": {"O": {"number": 4.44, "median_distance_angstrom": 1.79}}, "Ge": {"O": {"number": 4.091, "median_distance_angstrom": 1.752}}, "O": {"Al": {"number": 0.544, "median_distance_angstrom": 1.79}, "Ge": {"number": 0.441, "median_distance_angstrom": 1.752}, "Ta": {"number": 1.338, "median_distance_angstrom": 1.948}}, "Ta": {"O": {"number": 5.571, "median_distance_angstrom": 1.948}}}, "spectrum": {"note": "Near and below the gap it includes the defect states that so fast a quench leaves.", "photon_energy_ev": [3.9, 4.4, 4.9, 5.4, 5.9, 6.4, 6.9, 7.4, 7.9], "epsilon_2": [0.0, 0.002, 0.045, 0.397, 1.57, 2.934, 3.765, 4.138, 3.924]}, "notes_on_the_results": {"remarks": ["HSE06's highest filled and lowest empty levels at Γ, which may be a defect's, lie 4.38, 5.09, 4.85, 4.83 eV apart in the cells. It puts the six levels on each side of the gap 1.11 eV further apart, on average, than r²SCAN does.", "Tauc's line is fitted to the cells' mean r²SCAN spectrum of independent electrons, raised by that much, where α is 30,000 to 200,000 cm⁻¹. α first reaches 10,000 cm⁻¹ at 5.05 eV and 100,000 cm⁻¹ at 5.65 eV.", "The cells' own indices are 1.940, 1.876, 1.932, 1.900, and those cells' mean density is 5.967 g/cm³."]}, "run_times": ["melt and quench on the learned potential PET-MAD-S 1.6 (with VASP's single points, to correct its pressure), 6 runs (97 to 103 atoms): 4,322 to 6,816 s each on 4 vCPUs (Intel Xeon).", "r²SCAN+rVV10 relaxation in VASP, 6 runs (97 to 103 atoms): 423 to 4,990 s each on 16 vCPUs (AMD EPYC, Intel Xeon).", "r²SCAN response to a field in VASP, 4 runs (97 to 103 atoms): 1,376 to 2,833 s each on 16 vCPUs (AMD EPYC, Intel Xeon).", "r²SCAN+rVV10 force constants in VASP, 4 runs (97 to 103 atoms): 832 to 1,001 s each on 16 vCPUs (AMD EPYC, Intel Xeon).", "r²SCAN+rVV10 elastic constants in VASP, 6 runs (97 to 103 atoms): 1,670 to 2,721 s each on 16 vCPUs (AMD EPYC, Intel Xeon).", "HSE06 levels in VASP, 4 runs (97 to 103 atoms): 257 to 318 s each on 16 vCPUs (AMD EPYC).", "r²SCAN optical spectrum in VASP, 4 runs (97 to 103 atoms): 565 to 898 s each on 16 vCPUs (AMD EPYC, Intel Xeon)."]}